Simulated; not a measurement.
{"material": "HfH₂ on ZnO(10-10)", "family": "contacts to zinc oxide and gallium oxide", "design": {"semiconductor": "ZnO", "face": "(10-10)", "contact": "HfH2"}, "name": "HfH₂ on ZnO(10-10)", "semiconductor": "ZnO", "semiconductor_face": "(10-10)", "contact": "HfH2", "contact_structure": "relaxed from COD 2310961", "contact_space_group": "I4/mmm", "spin": "none, so any magnetic order is left out", "terminating_element": null, "segregated_element": null, "method": "Periodic cells of alternating semiconductor and contact, each with two interfaces and its own orientation of the contact, which takes the strain. The learned potential PET-MAD chose each cell's endings and arrangement. Our DFT code then relaxed all but the semiconductor's middle in r²SCAN (PAW, 480 eV). A barrier joins r²SCAN's Fermi level to the bulk's HSE06 band edges through the electrostatic potential in that middle, with spin–orbit coupling in the valence edge. It and the interface energy are means of the cell's two interfaces. The interface energy is against the bulk semiconductor and the strained contact, whose strain energy is the learned potential's, at the chemical potentials given, which are in the middle of any range that is left free, and against the pure element for any added atoms. That with no reservoir has each cell at the potentials that favour it least, of those that the two crystals allow. A relaxation has settled once its forces are under 0.12 eV/Å and the next step promises under 0.03 eV, or once they are under 0.35 eV/Å and two steps have gained under 0.03 eV.", "check_against_measurements": {"summary": "This method failed its comparison with measurements on such contacts. Against published electron barriers of 28 contacts on ZnO and β-Ga₂O₃, it was 0.57 eV off (root mean square), and 0.28 eV too low on average. The difference between two contacts was 0.75 eV off, which is worse than the 0.25 eV of predicting none, as it makes barriers vary with the metal far more than measured ones do. Compounds and interface energies are unchecked. That comparison came before the search was made to favour stoichiometric faces, and a rerun of most of its cases was still worse than predicting none. The calculated gaps of ZnO and β-Ga₂O₃ are only 2.50 and 4.19 eV, against a measured 3.35 (as quoted in Allen's thesis, University of Canterbury, 2008) and 4.88 (as quoted by Mock et al., Physical Review B 96, 245205, 2017), so hole barriers are probably too low. So these values are this method's, and aren't known to be a real contact's.", "properties": {}}, "notes": ["every interface is clean and at 0 K; the search lets the outer 3 to 4 Å of each crystal mix, which for a reactive metal can take up most or all of the contact, as that may be only 11 Å thick", "the search is short and can miss the lowest arrangement, and the barriers have no image lowering or band bending", "the k-mesh is shifted to leave out the zone's centre, so states at a band's very edge aren't sampled; a negative barrier means that the Fermi level lies in the band, and its size is rough", "VASP supplied the band edges' small steps from the k-mesh to the true extrema, and the spin–orbit shift", "in choosing the cells, any more or less O than a stoichiometric face has was priced at whichever end of the semiconductor's range of chemical potentials favours it least"], "caution": "Some of these results are doubtful; see the notes after them.", "electron_barrier_eV": -0.33, "hole_barrier_eV": 2.83, "hse06_band_gap_eV": 2.5, "interface_energy_J_per_m2": -3.42, "interface_energy_with_no_reservoir_J_per_m2": -0.67, "values_are": "means over the cells", "cells_without_a_result": 0, "barrier_standard_error_eV": 0.19, "barrier_standard_error_is": "from the 0.27 eV by which such a contact's cells usually scatter", "chemical_potentials_against_the_elements_eV": {"Zn": -1.64, "O": -1.64, "Hf": -0.8, "H": -0.4}, "cells": [{"contact_face": "(101)", "contact_strains_percent": [-5.5, -6.5], "area_angstrom2": 33.8, "formula": "H33Hf20O37Zn30", "electron_barrier_eV": -0.35, "hole_barrier_eV": 2.85, "interface_energy_J_per_m2": -4.47, "rough_electron_barriers_at_the_semiconductors_upper_and_lower_faces_from_the_field_in_its_middle_eV": [-0.11, -0.59], "k_mesh": [6, 6, 1], "largest_force_eV_per_angstrom": 0.077, "relaxation_settled": true, "thickest_mixed_layer_angstrom": 3.7, "contact_atoms": 53, "contact_atoms_over_3.6_angstrom_from_the_semiconductors": 34, "structure_from_the_learned_potential": {"lattice_angstrom": [[3.239, 5.226, 0.0], [-3.239, 5.226, 0.0], [-1.666, 2.179, 38.674]], "species": ["Hf", "Hf", "Hf", "Hf", "H", "H", "H", "H", "H", "H", "H", "H", "Hf", "Hf", "Hf", "Hf", "O", "O", "O", "O", "O", "O", "Zn", "Zn", "O", "O", "Zn", "Zn", "O", "O", "Zn", "Zn", "O", "O", "Zn", "Zn", "Zn", "O", "Zn", "O", "Zn", "O", "Zn", "O", "Zn", "O", "Zn", "O", "Zn", "O", "Zn", "O", "Zn", "O", "Zn", "O", "Zn", "O", "Zn", "O", "Zn", "O", "Zn", "O", "Zn", "O", "Zn", "O", "Zn", "Zn", "O", "O", "Zn", "O", "O", "Zn", "Zn", "Zn", "H", "O", "Hf", "O", "O", "O", "O", "Hf", "Hf", "Hf", "H", "H", "H", "H", "H", "H", "H", "H", "Hf", "Hf", "Hf", "Hf", "H", "H", "H", "H", "H", "H", "H", "H", "Hf", "Hf", "Hf", "Hf", "H", "H", "H", "H", "H", "H", "H", "H"], "cartesian_positions_angstrom": [[-1.606, 6.392, -16.234], [1.633, 6.391, -16.233], [0.016, 8.962, -16.218], [0.016, 3.736, -16.219], [0.013, 5.555, -15.461], [0.013, 0.329, -15.461], [1.634, 2.953, -15.427], [-1.604, 2.953, -15.427], [-1.608, 6.655, -14.093], [1.63, 6.655, -14.093], [0.011, 3.584, -13.803], [0.011, 8.81, -13.802], [0.01, 5.531, -13.507], [0.01, 0.305, -13.507], [-1.615, 2.951, -12.408], [1.624, 2.951, -12.408], [-1.611, 4.968, -12.19], [1.627, 4.968, -12.19], [0.005, 1.818, -12.059], [0.005, 7.044, -12.058], [-1.619, 3.136, -10.311], [1.62, 3.136, -10.311], [-1.619, 5.143, -10.146], [1.62, 5.143, -10.146], [0.001, 0.543, -9.324], [0.001, 5.768, -9.324], [0.001, 2.515, -9.327], [0.001, 7.741, -9.327], [-0.0, 3.186, -7.513], [-0.0, 8.412, -7.513], [-0.0, 5.16, -7.395], [-0.0, 10.386, -7.395], [1.619, 5.824, -6.544], [-1.62, 5.824, -6.544], [-1.62, 7.801, -6.523], [1.619, 7.801, -6.523], [1.619, 5.221, -4.631], [1.619, 3.243, -4.698], [-1.62, 5.221, -4.631], [-1.619, 3.243, -4.698], [0.0, 2.62, -3.74], [0.0, 0.64, -3.74], [0.0, 7.846, -3.74], [0.0, 5.866, -3.74], [0.0, 0.008, -1.87], [0.0, 8.479, -1.87], [0.0, 5.233, -1.87], [0.0, 3.253, -1.87], [1.619, 2.62, -0.935], [-1.619, 5.866, -0.935], [-1.619, 2.62, -0.935], [1.619, 5.866, -0.935], [-1.619, 5.233, 0.935], [-1.619, 3.253, 0.935], [1.619, 5.233, 0.935], [1.619, 3.253, 0.935], [0.0, 7.846, 1.87], [0.0, 5.866, 1.87], [0.0, 2.62, 1.87], [0.0, 0.64, 1.87], [0.0, 5.233, 3.74], [0.0, 3.253, 3.74], [0.0, 0.008, 3.74], [0.0, 8.479, 3.74], [-1.617, 2.633, 4.658], [1.62, 5.873, 4.666], [1.618, 2.62, 4.666], [-1.62, 5.862, 4.693], [1.595, 5.229, 6.485], [-1.605, 5.223, 6.539], [-1.617, 3.233, 6.538], [1.624, 3.237, 6.557], [0.018, 7.8, 7.456], [0.008, 5.871, 7.501], [-0.004, 0.663, 7.498], [-0.021, 2.654, 7.629], [-0.296, 9.995, 8.99], [0.108, 4.54, 9.073], [0.13, 8.478, 9.095], [1.613, 5.482, 10.168], [1.598, 5.64, 12.082], [-0.12, 6.487, 12.621], [0.077, 1.26, 12.632], [1.6, 3.786, 12.752], [-1.639, 3.755, 12.762], [-1.638, 5.576, 13.847], [-0.03, 2.974, 13.87], [-0.006, 8.198, 13.87], [1.601, 7.17, 14.595], [0.052, 4.825, 14.604], [-0.089, 10.051, 14.607], [-1.638, 7.358, 14.661], [-1.639, 5.611, 15.859], [-0.008, 2.98, 15.866], [-0.032, 8.204, 15.866], [1.599, 5.593, 15.918], [1.599, 7.391, 16.644], [-0.029, 10.017, 16.649], [-0.013, 4.792, 16.651], [-1.641, 7.399, 16.699], [-0.029, 1.366, 17.488], [-1.642, 3.979, 17.471], [1.598, 3.984, 17.493], [-0.013, 6.593, 17.488], [-1.64, 7.476, 18.742], [-0.018, 4.865, 18.726], [-0.025, 10.091, 18.727], [1.598, 7.475, 18.72], [-0.026, 1.442, 19.549], [-1.643, 4.058, 19.543], [1.595, 4.057, 19.551], [-0.021, 6.668, 19.549], [1.595, 5.865, 20.396], [-0.022, 8.474, 20.38], [-0.026, 3.248, 20.38], [-1.644, 5.865, 20.394], [-0.029, 1.513, 21.634], [-1.65, 4.127, 21.613], [1.589, 4.127, 21.617], [-0.029, 6.739, 21.634]]}, "structure_relaxed_in_r2scan": {"lattice_angstrom": [[3.239, 5.226, 0.0], [-3.239, 5.226, 0.0], [-1.655, 2.282, 38.818]], "species": ["Hf", "Hf", "Hf", "Hf", "H", "H", "H", "H", "H", "H", "H", "H", "Hf", "Hf", "Hf", "Hf", "O", "O", "O", "O", "O", "O", "Zn", "Zn", "O", "O", "Zn", "Zn", "O", "O", "Zn", "Zn", "O", "O", "Zn", "Zn", "Zn", "O", "Zn", "O", "Zn", "O", "Zn", "O", "Zn", "O", "Zn", "O", "Zn", "O", "Zn", "O", "Zn", "O", "Zn", "O", "Zn", "O", "Zn", "O", "Zn", "O", "Zn", "O", "Zn", "O", "Zn", "O", "Zn", "Zn", "O", "O", "Zn", "O", "O", "Zn", "Zn", "Zn", "H", "O", "Hf", "O", "O", "O", "O", "Hf", "Hf", "Hf", "H", "H", "H", "H", "H", "H", "H", "H", "Hf", "Hf", "Hf", "Hf", "H", "H", "H", "H", "H", "H", "H", "H", "Hf", "Hf", "Hf", "Hf", "H", "H", "H", "H", "H", "H", "H", "H"], "cartesian_positions_angstrom": [[-1.607, 6.302, -16.272], [1.626, 6.301, -16.272], [0.01, 8.88, -16.319], [0.01, 3.652, -16.336], [0.009, 5.468, -15.477], [0.009, 0.242, -15.465], [1.626, 2.882, -15.513], [-1.606, 2.882, -15.513], [-1.623, 6.675, -14.069], [1.634, 6.675, -14.069], [0.006, 3.625, -13.714], [0.006, 8.849, -13.69], [0.005, 5.594, -13.518], [0.005, 0.356, -13.504], [-1.617, 2.987, -12.414], [1.626, 2.987, -12.414], [-1.6, 4.996, -12.218], [1.611, 4.996, -12.218], [0.004, 1.857, -12.044], [0.004, 7.081, -12.048], [-1.618, 3.191, -10.325], [1.624, 3.19, -10.325], [-1.616, 5.2, -10.18], [1.621, 5.2, -10.181], [0.003, 0.584, -9.332], [0.003, 5.81, -9.329], [0.003, 2.556, -9.338], [0.003, 7.782, -9.336], [0.001, 3.211, -7.506], [0.001, 8.438, -7.504], [0.001, 5.186, -7.417], [0.001, 10.413, -7.418], [1.621, 5.842, -6.541], [-1.618, 5.842, -6.541], [-1.618, 7.819, -6.53], [1.621, 7.819, -6.53], [1.62, 5.226, -4.648], [1.619, 3.247, -4.686], [-1.619, 5.226, -4.648], [-1.619, 3.247, -4.686], [0.0, 2.62, -3.74], [0.0, 0.64, -3.74], [0.0, 7.846, -3.74], [0.0, 5.866, -3.74], [0.0, 0.008, -1.87], [0.0, 8.479, -1.87], [0.0, 5.233, -1.87], [0.0, 3.253, -1.87], [1.619, 2.62, -0.935], [-1.619, 5.866, -0.935], [-1.619, 2.62, -0.935], [1.619, 5.866, -0.935], [-1.619, 5.233, 0.935], [-1.619, 3.253, 0.935], [1.619, 5.233, 0.935], [1.619, 3.253, 0.935], [0.0, 7.846, 1.87], [0.0, 5.866, 1.87], [0.0, 2.62, 1.87], [0.0, 0.64, 1.87], [0.0, 5.233, 3.74], [0.0, 3.253, 3.74], [0.0, 0.008, 3.74], [0.0, 8.479, 3.74], [-1.618, 2.627, 4.664], [1.62, 5.87, 4.657], [1.617, 2.619, 4.684], [-1.619, 5.862, 4.681], [1.587, 5.236, 6.49], [-1.594, 5.215, 6.54], [-1.628, 3.23, 6.526], [1.619, 3.245, 6.56], [0.009, 7.813, 7.466], [0.005, 5.886, 7.49], [0.001, 0.658, 7.478], [-0.041, 2.645, 7.648], [-0.261, 9.982, 8.982], [0.122, 4.565, 9.057], [0.119, 8.435, 9.106], [1.611, 5.456, 10.129], [1.596, 5.636, 12.043], [-0.111, 6.456, 12.605], [0.061, 1.226, 12.61], [1.599, 3.788, 12.749], [-1.644, 3.673, 12.763], [-1.642, 5.56, 13.818], [-0.016, 2.962, 13.848], [-0.03, 8.187, 13.851], [1.597, 7.206, 14.628], [0.018, 4.794, 14.603], [-0.061, 10.019, 14.606], [-1.643, 7.334, 14.604], [-1.642, 5.635, 15.834], [-0.004, 3.011, 15.844], [-0.042, 8.236, 15.846], [1.597, 5.627, 15.928], [1.597, 7.419, 16.636], [-0.03, 10.038, 16.635], [-0.015, 4.813, 16.634], [-1.642, 7.424, 16.644], [-0.024, 1.382, 17.495], [-1.642, 3.998, 17.489], [1.596, 3.996, 17.494], [-0.022, 6.608, 17.495], [-1.643, 7.492, 18.713], [-0.028, 4.874, 18.739], [-0.02, 10.1, 18.74], [1.596, 7.498, 18.748], [-0.02, 1.455, 19.578], [-1.643, 4.063, 19.584], [1.595, 4.069, 19.58], [-0.028, 6.68, 19.578], [1.595, 5.894, 20.453], [-0.024, 8.471, 20.461], [-0.025, 3.245, 20.46], [-1.644, 5.892, 20.45], [-0.027, 1.548, 21.709], [-1.645, 4.132, 21.656], [1.594, 4.14, 21.659], [-0.024, 6.774, 21.709]]}}, {"contact_face": "(112)", "contact_strains_percent": [6.6, -0.7], "area_angstrom2": 33.8, "formula": "H34Hf18O35Zn30", "electron_barrier_eV": -0.32, "hole_barrier_eV": 2.82, "interface_energy_J_per_m2": -2.36, "rough_electron_barriers_at_the_semiconductors_upper_and_lower_faces_from_the_field_in_its_middle_eV": [-0.19, -0.44], "k_mesh": [6, 6, 1], "largest_force_eV_per_angstrom": 0.105, "relaxation_settled": true, "thickest_mixed_layer_angstrom": 3.5, "contact_atoms": 52, "contact_atoms_over_3.6_angstrom_from_the_semiconductors": 24, "structure_from_the_learned_potential": {"lattice_angstrom": [[3.239, 5.226, 0.0], [-3.239, 5.226, 0.0], [-3.262, 0.129, 35.684]], "species": ["H", "Hf", "Hf", "H", "H", "H", "H", "H", "H", "H", "H", "Hf", "Hf", "H", "Hf", "Hf", "H", "O", "O", "O", "O", "O", "Zn", "Zn", "O", "O", "Zn", "Zn", "O", "Zn", "O", "Zn", "O", "O", "Zn", "Zn", "Zn", "O", "Zn", "O", "Zn", "O", "Zn", "O", "Zn", "O", "Zn", "O", "Zn", "O", "Zn", "O", "Zn", "O", "Zn", "O", "Zn", "O", "Zn", "O", "Zn", "O", "Zn", "O", "Zn", "O", "Zn", "O", "Zn", "Zn", "O", "O", "O", "O", "Zn", "Zn", "H", "Zn", "Zn", "O", "O", "Hf", "Hf", "H", "H", "O", "O", "Hf", "Hf", "H", "H", "H", "H", "H", "H", "Hf", "Hf", "H", "H", "Hf", "Hf", "H", "H", "H", "H", "Hf", "Hf", "H", "H", "H", "H", "Hf", "Hf", "H", "H", "H", "H"], "cartesian_positions_angstrom": [[0.019, 8.395, -17.024], [-1.647, 2.966, -15.561], [1.638, 2.966, -15.56], [0.001, 1.66, -15.466], [0.0, 6.842, -15.482], [0.002, 4.305, -15.4], [0.001, 9.6, -15.375], [-1.526, 6.833, -14.133], [1.529, 6.836, -14.131], [-1.654, 4.218, -13.937], [1.659, 4.219, -13.938], [0.0, 0.327, -13.699], [-0.0, 5.554, -13.621], [0.005, 2.234, -13.417], [-1.616, 2.805, -12.339], [1.624, 2.801, -12.339], [0.003, 9.222, -12.301], [0.003, 4.09, -12.161], [-1.707, 6.001, -12.111], [1.716, 6.002, -12.112], [-1.667, 3.139, -10.293], [1.663, 3.138, -10.292], [-1.618, 5.173, -10.251], [1.614, 5.173, -10.254], [-0.002, 0.56, -9.357], [-0.001, 5.758, -9.348], [-0.002, 2.53, -9.312], [-0.002, 7.721, -9.257], [-0.001, 3.194, -7.502], [-0.002, 10.41, -7.436], [-0.001, 8.433, -7.475], [-0.001, 5.169, -7.423], [-1.62, 5.829, -6.553], [1.618, 5.829, -6.553], [-1.624, 7.806, -6.514], [1.622, 7.806, -6.514], [1.62, 5.225, -4.642], [1.619, 3.245, -4.69], [-1.62, 5.225, -4.642], [-1.618, 3.245, -4.69], [0.0, 2.62, -3.74], [0.0, 0.64, -3.74], [0.0, 7.846, -3.74], [0.0, 5.866, -3.74], [0.0, 0.008, -1.87], [0.0, 8.479, -1.87], [0.0, 5.233, -1.87], [0.0, 3.253, -1.87], [1.619, 2.62, -0.935], [-1.619, 5.866, -0.935], [-1.619, 2.62, -0.935], [1.619, 5.866, -0.935], [-1.619, 5.233, 0.935], [-1.619, 3.253, 0.935], [1.619, 5.233, 0.935], [1.619, 3.253, 0.935], [0.0, 7.846, 1.87], [0.0, 5.866, 1.87], [0.0, 2.62, 1.87], [0.0, 0.64, 1.87], [0.0, 5.233, 3.74], [0.0, 3.253, 3.74], [0.0, 0.008, 3.74], [0.0, 8.479, 3.74], [-1.62, 2.63, 4.654], [1.619, 5.878, 4.659], [1.619, 2.6, 4.628], [-1.62, 5.85, 4.694], [1.62, 5.188, 6.473], [-1.62, 5.232, 6.546], [1.621, 3.218, 6.544], [-1.619, 3.251, 6.575], [0.049, 5.835, 7.437], [-0.05, 0.612, 7.438], [0.009, 2.599, 7.425], [-0.008, 7.822, 7.427], [-1.615, 6.59, 8.957], [0.029, 5.538, 9.385], [-0.028, 0.312, 9.384], [0.043, 8.649, 9.408], [-0.033, 3.422, 9.409], [-1.615, 7.752, 10.472], [1.624, 7.822, 10.489], [0.01, 2.266, 11.692], [-0.012, 7.494, 11.69], [1.618, 4.15, 11.92], [-1.619, 4.133, 11.925], [-0.01, 0.37, 12.246], [0.012, 5.6, 12.25], [-1.619, 6.756, 12.309], [1.62, 6.783, 12.335], [0.004, 1.677, 13.728], [-0.004, 6.927, 13.73], [-0.006, 4.409, 13.882], [0.001, 9.617, 13.879], [1.609, 3.106, 13.869], [-1.616, 3.097, 13.881], [0.018, 8.048, 15.363], [-0.006, 2.818, 15.306], [-0.009, 0.529, 15.445], [-0.011, 5.771, 15.448], [1.612, 4.463, 15.432], [-1.622, 4.47, 15.434], [-1.627, 6.912, 15.469], [1.62, 6.9, 15.472], [1.606, 3.13, 17.038], [-1.645, 3.129, 17.032], [-0.013, 1.754, 17.074], [-0.015, 7.007, 17.103], [-0.016, 9.664, 17.038], [-0.015, 4.491, 17.0], [-3.26, 5.702, 18.636], [-0.021, 5.729, 18.645], [1.644, 4.509, 18.607], [-1.679, 4.506, 18.604], [-1.621, 6.958, 18.612], [1.584, 6.96, 18.61]]}, "structure_relaxed_in_r2scan": {"lattice_angstrom": [[3.239, 5.226, 0.0], [-3.239, 5.226, 0.0], [-3.285, -0.008, 36.119]], "species": ["H", "Hf", "Hf", "H", "H", "H", "H", "H", "H", "H", "H", "Hf", "Hf", "H", "Hf", "Hf", "H", "O", "O", "O", "O", "O", "Zn", "Zn", "O", "O", "Zn", "Zn", "O", "Zn", "O", "Zn", "O", "O", "Zn", "Zn", "Zn", "O", "Zn", "O", "Zn", "O", "Zn", "O", "Zn", "O", "Zn", "O", "Zn", "O", "Zn", "O", "Zn", "O", "Zn", "O", "Zn", "O", "Zn", "O", "Zn", "O", "Zn", "O", "Zn", "O", "Zn", "O", "Zn", "Zn", "O", "O", "O", "O", "Zn", "Zn", "H", "Zn", "Zn", "O", "O", "Hf", "Hf", "H", "H", "O", "O", "Hf", "Hf", "H", "H", "H", "H", "H", "H", "Hf", "Hf", "H", "H", "Hf", "Hf", "H", "H", "H", "H", "Hf", "Hf", "H", "H", "H", "H", "Hf", "Hf", "H", "H", "H", "H"], "cartesian_positions_angstrom": [[-0.004, 8.369, -17.11], [-1.639, 3.06, -15.591], [1.64, 3.062, -15.587], [0.004, 1.732, -15.536], [0.002, 6.918, -15.551], [0.002, 4.404, -15.478], [0.004, 9.7, -15.477], [-1.549, 6.877, -14.181], [1.549, 6.874, -14.182], [-1.659, 4.311, -13.966], [1.659, 4.313, -13.965], [-0.002, 0.451, -13.729], [-0.001, 5.593, -13.599], [-0.001, 2.291, -13.233], [-1.646, 2.856, -12.34], [1.645, 2.856, -12.34], [-0.001, 9.33, -12.352], [-0.0, 4.186, -12.136], [-1.756, 6.067, -12.131], [1.754, 6.068, -12.129], [-1.659, 3.205, -10.304], [1.658, 3.205, -10.303], [-1.607, 5.244, -10.296], [1.607, 5.244, -10.295], [-0.0, 0.612, -9.366], [-0.0, 5.815, -9.347], [-0.0, 2.587, -9.329], [-0.0, 7.784, -9.294], [-0.0, 3.225, -7.497], [-0.0, 10.443, -7.469], [-0.0, 8.461, -7.48], [-0.0, 5.205, -7.448], [-1.621, 5.851, -6.55], [1.621, 5.851, -6.55], [-1.621, 7.829, -6.526], [1.621, 7.829, -6.526], [1.62, 5.232, -4.662], [1.619, 3.252, -4.679], [-1.62, 5.232, -4.662], [-1.619, 3.252, -4.679], [0.0, 2.62, -3.74], [0.0, 0.64, -3.74], [0.0, 7.846, -3.74], [0.0, 5.866, -3.74], [0.0, 0.008, -1.87], [0.0, 8.479, -1.87], [0.0, 5.233, -1.87], [0.0, 3.253, -1.87], [1.619, 2.62, -0.935], [-1.619, 5.866, -0.935], [-1.619, 2.62, -0.935], [1.619, 5.866, -0.935], [-1.619, 5.233, 0.935], [-1.619, 3.253, 0.935], [1.619, 5.233, 0.935], [1.619, 3.253, 0.935], [0.0, 7.846, 1.87], [0.0, 5.866, 1.87], [0.0, 2.62, 1.87], [0.0, 0.64, 1.87], [0.0, 5.233, 3.74], [0.0, 3.253, 3.74], [0.0, 0.008, 3.74], [0.0, 8.479, 3.74], [-1.619, 2.642, 4.687], [1.619, 5.892, 4.639], [1.619, 2.597, 4.642], [-1.619, 5.847, 4.688], [1.619, 5.231, 6.482], [-1.62, 5.236, 6.571], [1.619, 3.261, 6.508], [-1.619, 3.248, 6.596], [0.042, 5.858, 7.43], [-0.042, 0.632, 7.431], [0.037, 2.618, 7.456], [-0.038, 7.845, 7.457], [-1.62, 6.942, 8.719], [0.037, 5.581, 9.398], [-0.038, 0.356, 9.401], [0.054, 8.748, 9.391], [-0.052, 3.523, 9.391], [-1.62, 7.772, 10.36], [1.62, 8.009, 10.518], [0.03, 2.197, 11.389], [-0.029, 7.425, 11.39], [1.623, 4.225, 12.15], [-1.622, 4.129, 12.169], [-0.022, 0.483, 12.352], [0.025, 5.705, 12.33], [-1.62, 6.712, 12.064], [1.62, 6.787, 12.139], [0.013, 2.376, 13.077], [-0.011, 7.585, 13.082], [-0.007, 4.395, 14.132], [0.0, 9.618, 14.134], [1.62, 3.007, 14.102], [-1.622, 2.942, 14.089], [-0.005, 7.352, 14.856], [-0.003, 2.116, 14.856], [-0.0, 0.415, 15.751], [-0.014, 5.647, 15.747], [1.61, 4.292, 15.748], [-1.628, 4.285, 15.751], [-1.628, 6.919, 15.862], [1.61, 6.91, 15.876], [1.592, 3.052, 17.424], [-1.625, 3.058, 17.434], [-0.022, 1.72, 17.357], [-0.017, 6.979, 17.365], [-0.02, 9.559, 17.365], [-0.021, 4.379, 17.341], [-3.276, 5.63, 18.983], [-0.037, 5.69, 18.957], [1.609, 4.422, 18.988], [-1.681, 4.431, 18.993], [-1.64, 6.917, 18.983], [1.569, 6.915, 18.982]]}}], "notes_on_the_results": {"notes": ["in cells 1 and 2 one or more of the contact's atoms have at least four O neighbours, as in their oxide, which the mixed layer's thickness can miss; the barrier is that of this reacted interface", "in cells 1 and 2 the two interfaces together hold much more O than the semiconductor's formula gives, as the search could add and remove atoms; a real contact with less O to draw on could have another barrier", "at electron barriers under 0.37 eV the Fermi level is inside r²SCAN's own conduction band, whose electrons may hold the barrier up", "in all of its cells the two crystals have mixed, so the interface isn't abrupt: the barrier there is that of the mixed layer found, and not of the contact's own crystal and face, and the interface energy includes the heat of that reaction, as far as this thin cell and short search let it go", "the search could add or remove atoms at the chemical potentials given, as if from a reservoir, and the interface energy includes what that gained; had the two crystals been their only source, with pure elements left over, the same cells would give −0.67 J/m², or less if those elements reacted in turn", "the learned potential has this contact's own cell up to 5% from r²SCAN's, so its choice of cells, and the strain energy that the interface energy rests on, are less sure"]}, "run_times": ["structure search with the learned potential PET-MAD, 5 runs (117 to 242 atoms): 463 to 1,706 s each on 16 vCPUs (AMD EPYC).", "r²SCAN relaxation in our DFT code, 2 runs (117 to 120 atoms): 82 to 285 s each on 16 vCPUs (AMD EPYC).", "r²SCAN single point in our DFT code (120 atoms): 555 s on 16 vCPUs (AMD EPYC).", "r²SCAN single point in our DFT code (117 atoms): 324 s on 16 vCPUs (Intel Xeon)."]}